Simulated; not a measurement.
{"formula": "MnS2", "space_group": "P-3m1", "property": "effective masses", "method": {"name": "r²SCAN+rVV10 without spin–orbit coupling or phonons, as the bare bands' conductivity masses, averaged over each edge's carriers at 300 K", "program": "The DFT code and BoltzTraP2 26.3.1", "known_error": "We have no test on magnets, whose masses depend strongly on the functional."}, "notes": ["A carrier's mass is the harmonic mean over directions.", "The distance to the next band is the least at one k-point, among the states within 0.1 eV of the edge.", "The masses are averaged over magnetic domains.", "The moments are held in their order, which a real crystal may have lost at 300 K. Another order, even of nearly the same energy, can halve or double a heavy mass.", "The magnetic cell is 4 times as large as the crystal's primitive cell. That folds the bands, so the next band can be the same one, brought from another wavevector.", "The remaining notes are on the crystal's structure and ground state.", "A non-collinear magnetic order, of which none was calculated, may be lower.", "Without a U, the gap in r²SCAN+rVV10 of a compound with moments on an open d shell can be several times too narrow.", "r²SCAN+rVV10 can choose the wrong magnetic order, or give one to a crystal that really has none."], "caution": "Some of these results are doubtful; see the notes after them.", "structure": {"cell": {"a": 3.334, "c": 5.682}, "sites": [["Mn", "1a", 0, 0, 0], ["S", "2d", "1/3", "2/3", 0.2323]], "relaxed_in": "r²SCAN+rVV10", "starting_structure": "a calculated one from the Open Quantum Materials Database"}, "values": {"electron_mass_mₑ": 1.1, "electron_masses_by_direction_mₑ": {"in the ab plane": 0.86, "along c": 3.3}, "electron_density_of_states_mass_mₑ": 3.5, "effective_density_of_conduction_states_at_300_K_per_cm3": 1.6e+20, "distance_to_the_next_conduction_band_of_its_spin_eV": 0.09, "hole_mass_mₑ": 0.62, "hole_masses_by_direction_mₑ": {"in the ab plane": 0.45, "along c": 2.2}, "hole_density_of_states_mass_mₑ": 1.2, "effective_density_of_valence_states_at_300_K_per_cm3": 3.2e+19, "distance_to_the_next_valence_band_of_its_spin_eV": 0.0}, "ground_state": {"method": "r²SCAN+rVV10", "program": "dft", "energy_above_hull_meV_per_atom": 0, "magnetic_order": "antiferromagnetic", "kind_of_order_is_decided_in_this_method": false}, "notes_on_the_results": {"notes": ["The real crystal may be a metal, without these band edges.", "The remaining notes are on the crystal's structure and ground state.", "In its magnetic order, a distortion strains the crystal by up to 0.5% and shifts atoms by up to 0.02 Å, which is averaged out in the structure that is given."]}, "run_times": {"this_property": ["r²SCAN+rVV10 single point with band energies, 7 runs (12 atoms, 288 k-points, spin-polarised): from 12 s (bands at 1 k-point) to 29 s (bands at 283 k-points) on 16 vCPUs (AMD EPYC), summing to 2.4 min.", "BoltzTraP2, band interpolation and Boltzmann transport (12 atoms, 16 bands, 656 irreducible k-points): 44 s on 4 vCPUs (AMD EPYC).", "Together these used 41 vCPU-minutes."]}}